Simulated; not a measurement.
{"formula": "WO2", "space_group": "P2_1/c", "property": "relaxed structure and ground state", "method": {"name": "optB88-vdW", "program": "VASP 6.6.1", "in_general": "The crystal is relaxed with density functional theory in VASP, a plane-wave PAW code, using optB88-vdW, a nonlocal van der Waals functional, with spin. DFT starts from a learned potential's guess (PET-MAD or PET-OMat) where that lies near the starting structure, and from the starting structure too where the guess goes far. A few collinear magnetic orders are tried wherever a moment survives, and the relaxation keeps the starting symmetry unless such an order lowers it. All this is at 0 K, for perfectly ordered crystals, without zero-point energy, spin–orbit coupling or a Hubbard U. VASP gives the energies, forces and stresses, and our own optimiser moves the atoms and the cell, with the stress corrected for the finite cutoff."}, "structure": {"cell": {"a": 5.602, "b": 4.932, "c": 5.701, "beta": 120.58}, "sites": [["W", "4e", 0.2303, 0.0065, 0.2161], ["O", "4e", 0.1131, 0.7204, 0.3785], ["O", "4e", 0.3908, 0.1987, 0.5929]], "relaxed_in": "optB88-vdW", "starting_structure": "a guess that was made from an entry of the Crystallography Open Database, and that a learned potential may have relaxed", "before_relaxation": {"space_group": "P2_1/c", "cell": {"a": 5.564, "b": 4.899, "c": 5.664, "beta": 120.44}, "sites": [["W", "4e", 0.2309, 0.0088, 0.2162], ["O", "4e", 0.1138, 0.7212, 0.3793], ["O", "4e", 0.3901, 0.1981, 0.5916]]}}, "values": {"volume_Å3_per_atom": 11.3, "density_g_per_cm3": 10.57, "formation_energy_eV_per_atom": -2.184, "band_gap_eV": 0.0, "magnetic_order": "none"}, "notes_on_the_results": {"notes": ["Relaxed WO₂: space group P2_1/c, 12 atoms in the primitive cell, 11.30 Å³ per atom, 10.57 g/cm³", "Neighbours: W has 6 O at 1.97 to 2.09 Å and 1 W at 2.50 Å [WO₆ octahedron, angles 84 to 103°]. O1 has 3 W (1 at 1.97, 1 at 2.01 and 1 at 2.03 Å). O2 has 3 W (1 at 2.01 and 2 at 2.09 Å).", "Formation energy: −2.184 eV per atom, from bcc W (space group Im-3m) and O₂ molecules.", "Magnetism: no moments. No lower state came from starting with parallel or opposed spins.", "Band gap (optB88-vdW): none, so it is a metal. Its electrons could fill whole bands, but these overlap the next by at least 0.87 eV. The density of states at the Fermi level, averaged over about 0.1 eV, is 0.15 per eV per atom."]}, "run_times": {"this_calculation": ["The learned potential PET-MAD, first guess at the structure, which DFT may not use (12 atoms): 10 s on 4 vCPUs (Intel Xeon).", "VASP, optB88-vdW single point, 7 runs (12 atoms): from 73 s to 7.3 min (both of those: 96 k-points, spin-polarised, light settings) on 16 vCPUs, summing to 21 min.", "VASP, optB88-vdW single point, 2 runs (24 atoms, 48 k-points, spin-polarised, light settings): 4.5 to 16 min each on 32 vCPUs (Intel Xeon).", "The learned potential PET-OMat, finite-difference Hessian to precondition DFT's relaxation (12 atoms): 9 s on 4 vCPUs (Intel Xeon).", "VASP, optB88-vdW relaxation (12 atoms, 126 k-points, 7 steps): 10 min on 16 vCPUs (AMD EPYC).", "VASP, optB88-vdW single point with band energies (12 atoms, 320 k-points, bands at 266 k-points): 11 min on 16 vCPUs (Intel Xeon).", "Together these used 22 vCPU-hours."]}}